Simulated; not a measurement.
{"material": "amorphous Sb₅Se₄₈Te₄₇", "nominal_atomic_percent": {"Sb": 5.0, "Se": 48.0, "Te": 47.0}, "how_its_cells_were_made": "A learned potential (a NEP) cooled 6 melts of about 99 atoms (starting temperature 1200 K) at 0.7 K/ps, under 0.3 GPa, and another, PET-MAD, annealed them. VASP, in r²SCAN+rVV10 without spin, then relaxed each glass's atoms and volume at 0 K. The melts were cooled under a load, which was chosen to bring six trial glasses near their measured densities. So fast a quench leaves more disorder than a real glass has, and the composition may really crystallise or unmix.", "cell": "Number 5 of 6. One cell's values scatter about the glass's.", "atoms_in_the_cell": {"Sb": 4, "Se": 48, "Te": 47}, "structure": {"method": "A learned potential's quench, last relaxed in r²SCAN+rVV10 by our DFT code.", "cubic_cell_side_angstrom": 14.84, "positions_angstrom": {"Sb": [[12.91, 2.01, 12.44], [6.58, 6.78, 6.57], [9.46, 6.43, 8.84], [7.48, 10.2, 9.21]], "Se": [[7.79, 4.4, 5.87], [3.53, 4.35, 9.28], [5.86, 6.96, 3.41], [7.25, 5.85, 0.33], [9.94, 9.12, 8.8], [8.71, 12.54, 9.39], [14.3, 12.31, 14.58], [1.89, 5.68, 3.74], [7.51, 14.17, 2.97], [0.26, 14.7, 7.69], [10.33, 13.11, 7.73], [12.68, 6.42, 9.17], [8.76, 1.81, 11.53], [3.99, 3.46, 13.08], [9.18, 7.22, 6.29], [9.68, 13.15, 3.32], [1.26, 9.76, 12.47], [3.45, 12.55, 13.51], [11.17, 3.97, 11.68], [12.11, 0.62, 10.04], [6.9, 12.12, 11.88], [5.75, 13.21, 5.74], [5.96, 0.4, 9.58], [0.87, 13.14, 2.94], [14.72, 3.01, 10.75], [9.85, 7.27, 11.95], [0.63, 13.54, 11.04], [13.53, 4.3, 4.05], [14.3, 0.87, 5.71], [4.78, 12.78, 7.84], [13.85, 14.08, 4.08], [4.59, 1.13, 13.19], [13.39, 5.16, 6.24], [9.77, 12.05, 12.98], [12.44, 9.38, 14.12], [2.51, 2.22, 3.53], [1.82, 7.69, 13.46], [1.9, 3.1, 1.44], [0.77, 0.43, 12.63], [6.66, 9.8, 6.72], [3.15, 7.29, 7.15], [4.47, 8.95, 11.83], [10.52, 9.38, 11.16], [6.87, 6.48, 9.21], [6.17, 10.49, 2.94], [13.88, 3.51, 14.54], [14.39, 6.53, 1.31], [9.05, 4.79, 14.11]], "Te": [[7.08, 2.68, 9.73], [9.17, 10.57, 0.31], [8.11, 0.53, 6.1], [10.38, 1.99, 5.83], [2.82, 8.52, 0.98], [13.3, 3.22, 7.91], [1.18, 11.05, 8.64], [10.66, 2.12, 2.26], [4.31, 4.94, 4.05], [12.63, 12.08, 8.3], [1.02, 14.24, 0.4], [9.45, 11.18, 4.88], [8.96, 9.0, 3.18], [0.26, 8.84, 2.09], [8.04, 2.42, 13.86], [3.54, 13.4, 4.26], [14.47, 8.57, 8.79], [6.88, 8.21, 12.05], [4.3, 0.59, 2.59], [4.21, 4.14, 0.65], [13.26, 1.63, 1.29], [4.54, 11.58, 11.38], [1.84, 6.37, 9.33], [12.16, 7.0, 0.03], [11.69, 8.11, 3.28], [13.15, 11.16, 5.33], [6.69, 13.64, 0.61], [12.86, 13.26, 11.02], [12.55, 8.5, 5.88], [6.75, 9.38, 14.63], [4.72, 11.63, 0.87], [4.22, 10.22, 7.63], [11.22, 4.77, 3.01], [12.2, 12.72, 1.12], [10.5, 14.12, 14.3], [7.74, 5.09, 2.83], [2.72, 0.62, 7.56], [4.01, 9.31, 3.81], [3.71, 0.66, 10.82], [13.69, 9.33, 11.7], [12.58, 6.16, 11.71], [6.1, 2.53, 6.22], [1.09, 11.12, 5.89], [2.41, 3.32, 7.24], [1.55, 7.79, 5.22], [10.55, 3.06, 8.45], [0.59, 5.13, 11.97]]}}, "density": {"method": "The volume that VASP's r²SCAN+rVV10 gave after the learned potential's quench.", "known_error": "It was about 4% under the measured density in 32 chalcogenide glasses and films.", "g_per_cm3": 5.22}, "thermal_conductivity": {"method": "Calculated by the harmonic theory of Allen and Feldman, in r²SCAN+rVV10 without spin, by our plane-wave PAW DFT code. That relaxed the cell's atoms again at its volume, to 0.003 eV/Å, and found its force constants by perturbation theory, at 300 eV and Γ. They were interpolated to 4×4×4 wavevectors. The long-ranged forces of the Born charges are left out in this cell, where the filled and empty levels at that k-point, which may be a defect's, lie within 0.5 eV, and the levels there are smeared by 0.05 eV. A mode's diffusivity sums its couplings to the others by the heat flux, and we gave that sum's delta function a Gaussian's standard deviation of 0.29 meV, which is four spacings of the lower half of the modes. The modes have Bose–Einstein statistics, and the structure is frozen at every temperature. Anharmonicity, the long free paths of sound waves, any electrons' heat and a film's interfaces are left out.", "known_error": "It usually reads low, and it failed its check on changes. For about 35 chalcogenide glasses and films at room temperature, it gave a median of about 0.75 of the measured value, and 0.6 to 1.15 for eight in ten. Most bulk selenides read about 0.7, as did Ge₂Sb₂Te₅, the best-measured film, while one laboratory's films and two Te-rich glasses mostly read high. It followed the changes among bulk Ge–Ga–Se glasses, but among like tellurides it did worse than assuming none. Other temperatures are unchecked, and many such glasses soften or crystallise below 600 K.", "cautions": ["Some of these results are doubtful; see the notes after them."], "at_300_k_w_per_m_k": 0.144, "along_x_y_and_z_at_300_k_w_per_m_k": [0.142, 0.125, 0.164], "by_temperature_w_per_m_k": {"100 K": 0.136, "150 K": 0.14, "200 K": 0.142, "250 K": 0.143, "300 K": 0.144, "400 K": 0.144, "500 K": 0.144, "600 K": 0.145}, "notes_on_the_results": {"cautions": ["In this cell, some interpolated modes away from Γ are imaginary, and are left out."]}}, "run_times": ["r²SCAN+rVV10 relaxation, perturbation theory and Allen–Feldman sums in our DFT code (99 atoms): 2,114 s on 16 vCPUs (AMD EPYC)."]}